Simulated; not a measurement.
{"formula": "Sb2(SO4)3", "space_group": "P2_1/c", "property": "point defect", "of": {"defect": "Sn on Sb's site", "site": ["Sb", "4e", 0.1223, 0.1969, 0.4429]}, "method": {"name": "r²SCAN supercell at one k-point, searched from several starting structures in PBEsol, relaxed in VASP, given its energies by single points in our DFT code, corrected for its size, and set against HSE06's band edges", "program": "VASP 6.6.1 for the supercells' structures, with our DFT code for their energies, our DFT code for the band edges and the permittivity, and pydefect 0.10.1 for the correction", "known_error": "Twenty donors' levels were 0.15 eV from measured ones on average, but the seven deeper than 0.1 eV were 0.4 off and the worst 1.4; formation energies were 0.5 eV off for Schottky and Frenkel pairs, nearly all in halides, and a like calculation of neutral oxygen vacancies was 0.8 eV off. All those tests but the oxygen vacancies' had VASP's energies for the supercells, and not our DFT code's. The cells weren't relaxed again in our DFT code, which would usually change the energies only slightly. A capture's relaxation and emission peak are more sensitive to that."}, "notes": ["The remaining notes are on the crystal's structure and ground state.", "The gap in r²SCAN is typically 20 to 30% too narrow, by our tests.", "With spin–orbit coupling a gap in r²SCAN is usually too narrow, so it needn't be nearer the real one than the gap without."], "caution": "Some of these results are doubtful; see the notes after them.", "values": {"host_band_gap_eV": 5.58, "stable_charges": [1, -1], "transition_levels": [{"charges": "+1/-1", "above_valence_band_eV": 1.96, "below_conduction_band_eV": 3.62}], "formation_energy_with_fermi_level_at_valence_band_top_eV": {"+1": -1.02, "0": 1.08, "-1": 2.89}, "formation_energy_with_fermi_level_in_mid_gap_eV": 0.1, "growth_for_these_energies": {"favours_the_defect": "most", "chemical_potentials_from_elements_at_0_K_eV": {"Sn": -2.16, "Sb": -1.42}, "in_equilibrium_with": ["elemental S", "solid SnO₂ from the Materials Project", "solid Sn(SO₄)₂ from the Materials Project"]}, "capture_of_a_carrier": {"charge_before": 0, "captures": "electron", "zero_phonon_line_eV": 3.77, "relaxation_energy_eV": 1.54, "mean_phonon_energy_meV": 74, "huang_rhys_factor": null, "classical_barrier_to_nonradiative_capture_eV": 0.81, "emission_peak_if_radiative_eV": 2.23, "emission_width_at_300_K_eV": 0.84}}, "structure": {"cell": {"a": 13.169, "b": 4.822, "c": 17.804, "beta": 126.43}, "sites": [["Sb", "4e", 0.1223, 0.1969, 0.4429], ["Sb", "4e", 0.3487, 0.0552, 0.7793], ["S", "4e", 0.1625, 0.6297, 0.6091], ["S", "4e", 0.1779, 0.6759, 0.3306], ["S", "4e", 0.4419, 0.0574, 0.6123], ["O", "4e", 0.0524, 0.5058, 0.5981], ["O", "4e", 0.0948, 0.5537, 0.2387], ["O", "4e", 0.1551, 0.5606, 0.3989], ["O", "4e", 0.1361, 0.5912, 0.0705], ["O", "4e", 0.1702, 0.5248, 0.8338], ["O", "4e", 0.2072, 0.057, 0.0666], ["O", "4e", 0.2712, 0.641, 0.7112], ["O", "4e", 0.3128, 0.5882, 0.3714], ["O", "4e", 0.3184, 0.0663, 0.5193], ["O", "4e", 0.4339, 0.5474, 0.1851], ["O", "4e", 0.4701, 0.1115, 0.3938], ["O", "4e", 0.4849, 0.1422, 0.1313]], "relaxed_in": "r²SCAN", "starting_structure": "a calculated one from the Open Quantum Materials Database"}, "ground_state": {"method": "r²SCAN", "program": "our DFT code", "energy_above_hull_meV_per_atom": 0, "magnetic_order": "none"}, "notes_on_the_results": {"notes": ["Charges from +1 to −1 were calculated, in a supercell of 136 atoms whose images lie 9.6 Å apart. There, at one mean-value k-point, away from Γ, VASP relaxed ten defect structures with PBEsol, and then, with r²SCAN, the best at each charge that the defect held. A relaxation stops, often at its first step in the second functional, once it is predicted to gain under 4 meV more in the first or 8 meV in the second, and that gain is counted. One that runs out of steps may have up to 50 meV left. The size correction (after Kumagai and Oba) uses a static permittivity of 17 to 26 by axis. Of two sites it is on the one that is lowest at a charge of −1, by 0.06 eV in PBEsol. Its other charges were started only there, and on another site its levels may differ.", "Aligned by the mean electrostatic potential, HSE06's valence-band top lies 0.58 eV below r²SCAN's, and its conduction-band bottom 0.33 eV above r²SCAN's, whose gap is 4.67 eV with the supercell's settings. These values leave out spin–orbit coupling, which narrows the ground state's gap by 0.11 eV. Unless it is said below, a deep level stays put while those edges move, so its depth changes by that edge's shift.", "The formation energies and levels are from single points in our DFT code with r²SCAN, at the same k-point, on the structures that VASP relaxed: the perfect cell's and the defect's at charges of +1, 0 and −1. The elements' energies are our DFT code's too, as the chemical potentials are. The structures, the spins, the orbitals that decide which states count and the relaxation that follows a capture are VASP's. So are r²SCAN's own gap and band edges above, and the energy by which the perfect crystal traps a carrier, which therefore compares only roughly with the energies here.", "The level (+1/−1) takes more than one electron at once (negative U), and there the charge 0 lies 0.15 eV higher.", "At a charge of −1, it has 6 O at 2.28 to 2.67 Å, where Sb had 6 O at 2.07 to 2.60 Å. At a charge of +1, it has 7 O at 2.02 to 2.42 Å, where Sb had 4 O at 2.07 to 2.43 Å, and 2 O atoms have moved 0.6 to 0.8 Å towards the defect's site.", "At a charge of 0 the defect can capture an electron from the conduction-band bottom, which frees 3.77 eV. The atoms then move, by 4.7 amu^½ Å in mass-weighted distance, and give 1.54 eV to phonons, so the emission peaks at 2.23 eV. Of that relaxation, 0.37 eV is the correction for the cell's size, mostly for the ions' polarisation beyond it. The motion and its forces are only those within the cell. By the forces that set off that motion, the phonons' mean energy is 74 meV, and so the Huang–Rhys factor is 21. That makes the band 0.80 eV wide at half its height in the cold, and 0.84 eV at 300 K. The two states' parabolas cross 0.81 eV up, which is the classical barrier to capture without light. Any error in HSE06's gap passes into these energies. This capture is at the level (0/−1), 1.80 eV above the valence-band top and 3.77 eV below the conduction-band bottom. That isn't among the levels above, since the state at a charge of 0 misses being stable by 0.15 eV where it comes nearest. In that state, with one unpaired electron and 52% of the atoms' spin on one Sn, it has 6 O at 2.10 to 2.45 Å, where Sb had 6 O at 2.07 to 2.60 Å. Stiff modes rule the phonons' mean energy, and far softer ones the atoms' motion, so that Huang–Rhys factor can't be trusted. The electron is taken from its band's edge, though by this method it first traps itself in this crystal, by 1.62 eV, which would lower the zero-phonon line by as much. In our tests in GaN, this method's emission peaks were 0.15 to 0.9 eV too low.", "O₂ is taken as no richer than at 1000 K and 1 bar, and all else is at 0 K. With the Fermi level less than 1.02 eV above the valence-band top, or less than 2.69 eV below the conduction-band bottom, its energy is below zero, so it would form until it had pushed the Fermi level back.", "Only the nearest neighbours are listed, so longer bonds may be left out. HSE06 often makes so wide a gap too narrow, by a few tenths of an eV or, in the widest, by over 2 eV, so levels may lie further from one edge or both than is given, and one just inside the true gap may be missed. The edges' error also passes into the formation energies of charged states, and of those with a shallow or localised carrier.", "The remaining notes are on the crystal's structure and ground state.", "The ground state's band edges weren't searched for again with spin–orbit coupling, so its gap with that may be too wide."]}, "run_times": {"this_property": ["Our DFT code, r²SCAN single point (68 atoms, 12 k-points): 13 s on 16 vCPUs (AMD EPYC).", "Our DFT code, HSE06 single point with band energies (68 atoms, 8 k-points, bands at 1 k-point): 5.2 min on 32 vCPUs (AMD EPYC).", "Our DFT code, r²SCAN single point with band energies (68 atoms, 30 k-points, bands at 4 k-points): 21 s on 16 vCPUs (AMD EPYC).", "Our DFT code, r²SCAN DFPT Γ-point phonons, permittivity and Born charges with their ground state (68 atoms, 12 k-points, further k-points of its own for the field's response): 7.2 min on 16 vCPUs (AMD EPYC).", "pydefect, finite-size charge corrections, 11 runs: 2 to 3 s each on 4 vCPUs, summing to 29 s.", "Our DFT code, r²SCAN single point, 4 runs (136 atoms, 1 k-point): from 75 s to 4.1 min (spin-polarised) on 4 vCPUs (Intel Xeon), summing to 9.7 min.", "Its runs, timed or not, include those on the perfect crystal, and any on an element, but not those behind its hull of competing phases."]}}